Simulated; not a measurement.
{"series": "Sn adatoms on faces of Au", "what_changes": "the face", "about": "These values are gathered from the members' own records, and the series may have further members that aren't given here. A pair of members is compared in the methods that have both. The methods disagree on it if two put it in opposite orders, each by more than any stated margin, and it's otherwise too close to tell if one is within that margin. Signs are counted likewise. A percentage is null where the mean size is within the margin. Agreement between methods doesn't show that they're right.", "quantities": [{"quantity": "barrier for hopping, in the easiest direction, in eV", "methods_and_checks": ["Plane-wave PAW in the DFT code. Sites and paths were searched on a learned potential that was corrected to each member's first method, and were converged in every semilocal one, while any hybrid's values are single points. A barrier for hopping is the highest saddle on the lowest route that was found from the adatom's lowest site to a copy of it, less that site's energy. On flat faces, mostly of metals, r²SCAN+rVV10's barriers have a median error of 26% against 87 measurements, which misses our mark of 20%."], "members": [{"member": "Au(100)", "r²SCAN+rVV10": 0.744, "PBEsol": 0.774, "RPBE": 0.636}, {"member": "Au(111)", "r²SCAN+rVV10": 0.122, "PBEsol": 0.123, "RPBE": 0.088}], "agreement": {"margin": 0.02, "all methods": {"on_each_member's_sign": {"agree": 2, "disagree": 0}, "on_each_pair's_order": {"agree": 1, "disagree": 0}}, "PBEsol against r²SCAN+rVV10": {"on_each_member's_sign": {"agree": 2, "disagree": 0}, "on_each_pair's_order": {"agree": 1, "disagree": 0}, "mean_difference": 0.0155, "mean_absolute_difference_as_percent_of_the_mean_size": 3.6, "mean_absolute_difference_in_changes_between_members_as_percent_of_their_mean_size": 4.7}, "RPBE against r²SCAN+rVV10": {"on_each_member's_sign": {"agree": 2, "disagree": 0}, "on_each_pair's_order": {"agree": 1, "disagree": 0}, "mean_difference": -0.071, "mean_absolute_difference_as_percent_of_the_mean_size": 16.4, "mean_absolute_difference_in_changes_between_members_as_percent_of_their_mean_size": 11.9}}}, {"quantity": "adsorption energy, in eV", "methods_and_checks": ["Plane-wave PAW in the DFT code. Sites and paths were searched on a learned potential that was corrected to each member's first method, and were converged in every semilocal one, while any hybrid's values are single points. An adsorption energy is from the clean slab and the free atom, and is negative where the atom binds. Against 26 measured adsorption energies of metal atoms, nearly all on metals, r²SCAN+rVV10's median error is 26% (0.53 eV; always guessing the measured median gives 15%), and it binds too strongly in 21. That misses our mark of 10%."], "members": [{"member": "Au(100)", "r²SCAN+rVV10": -4.368, "PBEsol": -4.545, "RPBE": -3.512}, {"member": "Au(111)", "r²SCAN+rVV10": -3.738, "PBEsol": -3.897, "RPBE": -2.977}], "agreement": {"margin": 0.02, "all methods": {"on_each_member's_sign": {"agree": 2, "disagree": 0}, "on_each_pair's_order": {"agree": 1, "disagree": 0}}, "PBEsol against r²SCAN+rVV10": {"on_each_member's_sign": {"agree": 2, "disagree": 0}, "on_each_pair's_order": {"agree": 1, "disagree": 0}, "mean_difference": -0.168, "mean_absolute_difference_as_percent_of_the_mean_size": 4.1, "mean_absolute_difference_in_changes_between_members_as_percent_of_their_mean_size": 2.9}, "RPBE against r²SCAN+rVV10": {"on_each_member's_sign": {"agree": 2, "disagree": 0}, "on_each_pair's_order": {"agree": 1, "disagree": 0}, "mean_difference": 0.809, "mean_absolute_difference_as_percent_of_the_mean_size": 19.9, "mean_absolute_difference_in_changes_between_members_as_percent_of_their_mean_size": 15.1}}}]}